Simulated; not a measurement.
{"formula": "Cs3La2PuTe6", "space_group": "C2/m", "property": "effective masses", "method": {"name": "r²SCAN+rVV10 without spin–orbit coupling or phonons, as the bare bands' conductivity masses, averaged over each edge's carriers at 300 K", "program": "The DFT code and BoltzTraP2 26.3.1"}, "notes": ["A carrier's mass is the harmonic mean over directions.", "The distance to the next band is the least at one k-point, among the states within 0.1 eV of the edge.", "A density-of-states mass is that of one band with both spins which would hold as many carriers.", "The moments are held in their order, which a real crystal may have lost at 300 K. Another order, even of nearly the same energy, can halve or double a heavy mass.", "Values are capped at 50 mₑ. A heavier mass is only rough, and the interpolation's noise can make it far too light.", "In reality an actinide's 5f bands are much changed by spin–orbit coupling and by correlation, which are left out, so the figures for any edge that is made of them are only a rough guide.", "Coordinates of k are in the reciprocal axes of the conventional cell.", "The remaining notes are on the crystal's structure and ground state.", "A partly filled 5f shell has several states in r²SCAN, and a calculation can end in one that is up to 0.1 eV per atom above the lowest, with another gap and another ranking of the magnetic orders.", "With moments on an open 5f shell, the gap in r²SCAN+rVV10 was typically one to two thirds of HSE06's in our tests, both without spin–orbit coupling, which may narrow them.", "r²SCAN+rVV10 can choose the wrong magnetic order, or give one to a crystal that really has none."], "caution": "Some of these results are doubtful; see the notes after them.", "values": {"electron_mass_mₑ": 21, "electron_masses_by_direction_mₑ": {"along b": 9.9, "at 6° from a": 36, "at 6° from the normal to the ab plane": "over 50"}, "electron_density_of_states_mass_mₑ": 12, "effective_density_of_conduction_states_at_300_K_per_cm3": 1.1e+21, "conduction_bottom_at": "near k = (0.03, 0.75, −0.1)", "distance_to_the_next_conduction_band_of_its_spin_eV": 0.0, "distance_to_the_conduction_bottom_of_the_other_spin_eV": 0.67, "hole_mass_mₑ": 6.2, "hole_masses_by_direction_mₑ": {"at 6° from a": 2.9, "along b": 9.0, "at 6° from the normal to the ab plane": 34}, "hole_density_of_states_mass_mₑ": 2.4, "effective_density_of_valence_states_at_300_K_per_cm3": 9.2e+19, "valence_top_at": "Γ", "distance_to_the_next_valence_band_of_its_spin_eV": 0.0, "distance_to_the_valence_top_of_the_other_spin_eV": 0.44}, "structure": {"cell": {"a": 8.149, "b": 14.063, "c": 9.244, "beta": 107.07}, "sites": [["Cs", "2a", 0, 0, 0], ["Cs", "4g", 0, 0.3311, 0], ["La", "4h", 0, 0.1664, 0.5], ["Pu", "2d", 0, 0.5, 0.5], ["Te", "4i", 0.2384, 0, 0.6977], ["Te", "8j", 0.2291, 0.3365, 0.6963]], "relaxed_in": "r²SCAN+rVV10", "starting_structure": "a calculated one from the Alexandria database"}, "ground_state": {"method": "r²SCAN+rVV10", "program": "dft", "energy_above_hull_meV_per_atom": 0, "magnetic_order": "ferromagnetic", "kind_of_order_is_decided_in_this_method": false}, "notes_on_the_results": {"notes": ["Electrons, whose edge lies at a point near k = (0.03, 0.75, −0.1): 9.95 mₑ along b, 35.8 at 6° from a and 73 at 6° from the normal to the ab plane, with a harmonic mean of 21.1. Their density-of-states mass, that of one band with both spins which would hold as many carriers as all their valleys do, is 12.2 mₑ. At the edge's own wavevector, the next band of its spin lies 0.07 eV higher. Among the states within 0.1 eV of the edge, that vertical distance falls to zero. The other spin's edge lies about 0.67 eV higher.", "HSE06 puts the conduction bottom at zone-boundary point k = (0, 1, 0), so the electrons' masses may differ from these.", "The gap of these bands, 0.89 eV, is well under HSE06's, 1.92, so their edges may be other states than the real ones, or have other shapes.", "The remaining notes are on the crystal's structure and ground state.", "The ground state's moments on plutonium are the spins alone, without the orbital moments that spin–orbit coupling brings. The real moments on plutonium, and their order, may be quite different, or they may vanish.", "The magnetic order is undecided, since the lowest states are too close to rank with confidence.", "The gap depends on the order: in r²SCAN+rVV10 and on the same k-points, another state, with opposed spins and no net moment, has a gap that is 0.09 eV wider."], "on_the_method": {"known_error": "We have no test on magnets or on bands as narrow as its electrons' and holes', whose masses depend strongly on the functional, and whose real carriers often hop as small polarons."}}, "run_times": {"this_property": ["r²SCAN+rVV10 single point with band energies, 7 runs (12 atoms, 144 k-points, spin-polarised): from 68 s (bands at 1 k-point) to 6.9 min (bands at 320 k-points) on 16 vCPUs, summing to 30 min.", "BoltzTraP2, band interpolation and Boltzmann transport (12 atoms, 8 bands, 417 irreducible k-points): 10 s on 4 vCPUs (AMD EPYC).", "Together these used 8.1 vCPU-hours."]}}